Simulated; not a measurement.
{"step": "CH3NCH* → CH3N* + CH*", "face": "Al₃Ta(110)", "about": "Part of a network of reactions for the thermal atomic layer deposition of Al3Ta on itself. The slab was cut from the crystal at rev-vdW-DF2's lattice (a = 3.846, c = 8.550 Å), and is 8.1 Å thick, with its lowest 57% of atoms held and Al outermost. In rev-vdW-DF2 it had the lowest surface energy of 23 endings of 9 low-index faces that aren't polar, each in its smallest cell, at chemical potentials midway between those of the film's equilibria with its two neighbouring solids. In rev-vdW-DF2's tests of this slab with Cl, CO and an adatom, a finer k-mesh than the energies' moved an energy of adsorption by up to 0.01 eV (0.7%), a wider cell (where the site was the same) by 0.01 eV (0.6%), and more held layers by 0.04 eV (2.3%), where the percentages are of those energies' mean size.", "method": "Plane-wave PAW DFT in our DFT code. rev-vdW-DF2 made the structures and vibrations, from starts that learned potentials proposed, and r²SCAN+rVV10, optB88-vdW and RPBE are single points on those structures. optB88-vdW is close kin to rev-vdW-DF2, so their agreement shows little, and RPBE has no dispersion, so it binds large fragments too weakly. A star marks what is adsorbed. Each fragment is alone in its cell on a clean face, where a film that grows is crowded and rough. Energies are electronic, with no zero-point energy unless they say so. The slab is Al66Ta18, with its lowest 48 atoms held, in a cell of 1.40 nm² by 25 Å, with a dipole correction. Its k-mesh is 2×2 shifted for structures and 3×3 for energies, which are extrapolated from a Gaussian smearing of 0.2 eV. Each energy had a search for lower electronic states. rev-vdW-DF2's also tested for a magnet, and the other methods have spin only where it found one. Wavenumbers are with the slab held still, so by the reduced mass the stretch of a bond to one of its atoms is too low, by up to about half where that atom is much the lighter. Reactants and products are each at their lowest found, and apart, from runs that aren't among those timed here. Atoms count as bonded within 1.22 times the sum of their covalent radii plus 0.1 Å, and hollows of different stacking aren't told apart.", "search": "The learned potential PET-MAD began 18 scans and 40 guesses with the bonds half made, and refined the lowest, which it also tried at 24 other places. Another learned potential climbed from 32 copies of the lowest tops. DFT tried 3 of the lowest paths, and a lower one may exist. Moves between sites and conformers are taken to be faster than the step. One calculator jumped between all these structures, which is the likely cause of any warning on its trajectory's energy.", "known_errors": ["Against 15 barriers of small molecules on Ru, Rh, Ir and NiAl, derived from measurements (three are those of functionals that match molecular beams, one of them RPBE), the mean absolute error was 0.41 eV (46% of the mean size) in rev-vdW-DF2, 0.50 (55%) in r²SCAN+rVV10, 0.35 (39%) in optB88-vdW and 0.16 (18%) in RPBE. On average rev-vdW-DF2 put the 7 from the gas 0.56 eV (77%) too low, the 5 splittings on the surface 0.29 eV (31%) too low and the 3 recombinations 0.28 eV (22%) too high. In rev-vdW-DF2, 29 differences between them of over 0.2 eV (0.87 on average) were 58% off, and 86% had the right sign. So rev-vdW-DF2 missed our pass mark (0.2 eV and 25%, with differences under 50% off and 85% right in sign). RPBE met it. Trends between faces are barely tested. No measured case had a halogen, a precursor or a large ligand, or was on Mo or a silicide.", "A random 162 steps were searched again on PET-MAD alone, about three times as hard and from another seed. In rev-vdW-DF2 its top was over 0.1 eV lower (about 14% of a typical barrier) in 24, and that much higher in 11. Only 10 of the lower ones were converged saddles that lead to the products, and those were at most 0.5 eV lower.", "As a test of the program alone, VASP made r²SCAN+rVV10 single points on the same structures for 1099 steps of smaller fragments without spin. Its barriers differed from our DFT code's by a mean 0.004 eV (0.6% of their mean size), and by at most 0.03."], "outcome": "The top is a saddle that was converged on DFT's forces, with a negative curvature along its mode. DFT relaxations from its two sides gave the structures before and after it. Those could stop at 0.05 eV/Å, so either may be a shelf and no true minimum.", "top_above_the_reactants_eV": {"rev-vdW-DF2": 0.98, "r²SCAN+rVV10": 1.04, "optB88-vdW": 0.98, "RPBE": 1.26, "range": "0.28 eV, 26% of their mean size (0.06 eV without RPBE)"}, "reaction_energy_eV": {"rev-vdW-DF2": -0.66, "r²SCAN+rVV10": -0.68, "optB88-vdW": -0.72, "RPBE": -0.22, "range": "0.50 eV, 88% of their mean size (0.06 eV without RPBE)", "signs": "agree"}, "rates": {"about": "By transition-state theory, at kT/h over the highest in free energy of the top and the two sides, with no tunnelling, diffusion or count of equivalent paths. Where two fragments meet, a constant is per site, and is to be multiplied by both coverages. The adsorbate's atoms vibrate harmonically on a rigid slab, with imaginary modes and those under 50 cm⁻¹ raised to that, which understates the entropy of what is loosely bound.", "°C": [200, 300, 400], "forward": {"rev-vdW-DF2_zero_point_change_to_the_top_eV": -0.1, "rev-vdW-DF2_prefactor_over_the_top_at_300_°C_per_s": "4.3e+12", "log10_rate_constant_per_s": {"rev-vdW-DF2": [3.3, 4.9, 6.1], "r²SCAN+rVV10": [2.5, 4.4, 5.6], "optB88-vdW": [3.2, 4.9, 6.1], "RPBE": [0.3, 2.5, 4.0], "range": [3.0, 2.4, 2.1], "range_without_RPBE": [0.8, 0.5, 0.5]}}, "backward": {"rev-vdW-DF2_zero_point_change_to_the_top_eV": -0.03, "rev-vdW-DF2_prefactor_over_the_top_at_300_°C_per_s": "2.5e+13", "log10_rate_constant_per_s": {"rev-vdW-DF2": [-3.7, -0.7, 1.5], "r²SCAN+rVV10": [-4.7, -1.5, 0.8], "optB88-vdW": [-4.4, -1.3, 1.0], "RPBE": [-2.0, 0.7, 2.6], "range": [2.7, 2.2, 1.8], "range_without_RPBE": [1.0, 0.8, 0.7]}}}, "in_rev-vdW-DF2": {"apart": {"CH3NCH*": "C to 1 Al; N to 1 Al", "CH3N*": "N to 2 Al and 1 Ta", "CH*": "C to 2 Al and 1 Ta"}, "along_the_path": {"before": {"eV_against_the_top_on_the_structures_mesh": -0.76, "parting_C1–N3_Å": 1.43, "bonded": "C to 1 Al and 1 Ta; N to 2 Al"}, "top": {"eV_against_the_top_on_the_structures_mesh": 0.0, "parting_C1–N3_Å": 2.05, "bonded": "C to 2 Al and 1 Ta; N to 2 Al"}, "after": {"eV_against_the_top_on_the_structures_mesh": -1.07, "parting_C1–N3_Å": 3.17, "bonded": "C to 3 Al and 1 Ta; N to 2 Al"}}, "at_the_top": {"bonds_to_the_slab_Å": {"C1–Al(s)": [2.08, 2.45], "C1–Ta(s)": [2.08], "N3–Al(s)": [1.87, 1.9]}, "own_bonds_Å": {"C1–H2": 1.1, "N3–C4": 1.45, "C4–H5": 1.1, "C4–H6": 1.11, "C4–H7": 1.11}, "bader_charge_e": -2.36, "bader_charges_e": {"C1": -1.16, "H2": 0.04, "N3": -1.58, "C4": 0.34, "H5": -0.0, "H6": -0.01, "H7": 0.01}, "work_function_eV": {"clean": 4.01, "with_it": 3.8}, "d_band_centre_of_the_bonded_atoms_when_clean_eV": 0.47, "largest_move_of_a_slab_atom_Å": 0.42, "wavenumbers_cm-1": "365i 88 130 147 221 354 371 498 564 658 964 1041 1091 1114 1385 1430 1440 2876 2922 2941 3003", "structure_Å": "C1 0.00 0.00 0.55; H2 0.43 -0.31 1.52; N3 -0.92 1.65 1.35; C4 -0.94 1.81 2.80; H5 -1.66 1.12 3.27; H6 0.05 1.61 3.24; H7 -1.22 2.84 3.08; Ta(s) -0.94 -0.51 -1.24; Al(s) 1.80 -0.49 -1.04; Al(s) 0.53 1.98 0.22; Al(s) -2.35 1.68 0.11"}}, "run_times": ["a search for a fragment's poses with the learned potential PET-MAD (91 atoms): 571 s on 16 vCPUs (AMD EPYC).", "a search for a step's saddles with the learned potential PET-MAD (91 atoms): 378 s on 16 vCPUs (Intel Xeon).", "rev-vdW-DF2 search for a saddle and its ends in our DFT code, with the learned potential PET-MAD choosing the steps, 2 runs (91 atoms): 577 to 600 s each on 16 vCPUs (AMD EPYC, Intel Xeon).", "rev-vdW-DF2 relaxation of a slab in our DFT code (84 atoms): 35 s on 16 vCPUs (AMD EPYC).", "rev-vdW-DF2 single point on a slab in our DFT code, with a search for lower electronic states, 3 runs (84 to 91 atoms): 18 to 386 s each on 16 vCPUs (AMD EPYC).", "r²SCAN+rVV10 single point on a slab in our DFT code, with a search for lower electronic states, 2 runs (84 to 91 atoms): 126 to 256 s each on 16 vCPUs (AMD EPYC, Intel Xeon).", "optB88-vdW single point on a slab in our DFT code, with a search for lower electronic states, 2 runs (84 to 91 atoms): 29 to 80 s each on 16 vCPUs (AMD EPYC).", "RPBE single point on a slab in our DFT code, with a search for lower electronic states, 2 runs (84 to 91 atoms): 28 to 63 s each on 16 vCPUs (AMD EPYC, Intel Xeon).", "searches for saddles and their ends with a learned potential, and not DFT (91 atoms): 33 s on one shared H100.", "rev-vdW-DF2 force constants of an adsorbate by finite differences in our DFT code, 2 runs (91 atoms): 422 to 506 s each on 16 vCPUs (Intel Xeon)."]}